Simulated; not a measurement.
{"formula": "Cd3PCl3", "space_group": "P-3m1", "property": "electric field gradients and quadrupole couplings", "method": {"name": "r²SCAN+rVV10", "program": "dft", "known_error": "In our tests on 74 crystals, 83 quadrupole couplings of various elements lay typically 10% from the measured ones, and within 25% four times in five, though small ones can be far off."}, "notes": ["The gradients are for atoms at rest. Vzz is the tensor's principal value of largest size. A coupling is the size of eQVzz/h, for the isotope's tabulated quadrupole moment Q (Stone, IAEA, INDC(NDS)-0833, 2021). A site's number counts its element's sites in the structure's order.", "The remaining notes are on the crystal's structure and ground state.", "The gap in r²SCAN+rVV10 is typically 20 to 30% too narrow, by our tests."], "caution": "Some of these results are doubtful; see the notes after them.", "structure": {"cell": {"a": 7.633, "c": 7.101}, "sites": [["Cd", "1a", 0, 0, 0], ["Cd", "2d", "1/3", "2/3", 0.0073], ["Cd", "3f", 0.5, 0, 0.5], ["P", "2d", "1/3", "2/3", 0.3519], ["Cl", "6i", 0.1695, 0.8305, 0.8026]], "relaxed_in": "r²SCAN+rVV10", "starting_structure": "a calculated one from the Materials Project"}, "values": {"sites": {"Cd1": {"Vzz_1e21_V_per_m2": 3.55, "asymmetry": 0.0}, "Cd2": {"Vzz_1e21_V_per_m2": -16.4, "asymmetry": 0.0}, "Cd3": {"Vzz_1e21_V_per_m2": -34.7, "asymmetry": 0.05}, "P": {"Vzz_1e21_V_per_m2": 2.27, "asymmetry": 0.0}, "Cl": {"Vzz_1e21_V_per_m2": 7.36, "asymmetry": 0.98, "isotope": "35Cl", "quadrupole_coupling_size_MHz": 14.5, "highest_NQR_line_MHz": 8.34}}}, "ground_state": {"method": "r²SCAN+rVV10", "program": "dft", "energy_above_hull_meV_per_atom": 4, "magnetic_order": "none"}, "notes_on_the_results": {"notes": ["By Löwdin's projections, Cl's p orbital along the axis of Vzz holds 1.85 electrons, and the two across it 1.93 each on average. These counts move charge from anions to cations, so they compare only between sites with like neighbours, and to about 0.03 electron. In our tests an imbalance of under 0.2 electron followed the gradient poorly.", "Where the asymmetry is near 1, Vzz's sign and axis say little."]}, "run_times": {"this_property": ["r²SCAN+rVV10 single point with electric field gradients (14 atoms, 150 k-points): 23 s on 4 vCPUs (AMD EPYC).", "r²SCAN+rVV10 single point (14 atoms, 150 k-points): 35 s on 4 vCPUs (AMD EPYC).", "Together these used 3.9 vCPU-minutes."]}}